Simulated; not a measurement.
{"formula": "SrAg2Te2", "space_group": "P-3m1", "property": "surface energy and band edges", "of": {"face": "(1 0 -1 2)", "termination": "Te, with Ag at 0.20 Å beneath it as cut"}, "method": {"name": "r²SCAN+rVV10 on a slab, with HSE06 for the band edges that are marked so", "program": "dft", "known_error": "In our tests on ten faces, ionisation energies were on average 0.4 eV off in HSE06 and 0.8 in r²SCAN, and up to 1.1 and 1.7 too low (MgO), and seven faces' affinities 0.3 and 0.4 eV off on average, and up to 0.9 and 1.2; the surface energy is untested."}, "notes": ["The cut breaks 7.7 Ag–Te (2.86 to 2.87 Å) and 3.9 Sr–Te (3.29 Å) bonds per nm², besides 3.9 Ag–Ag (3.27 Å) contacts, for the two new faces together.", "The slab is bare and stoichiometric. A learned potential (PET-OMat) chose its cut and starting positions, from which r²SCAN+rVV10 relaxed it, with its middle held. A reconstruction may have been missed.", "The remaining notes are on the crystal's structure and ground state.", "r²SCAN+rVV10 puts Cu's and Ag's filled d levels too high, so such a compound's gap is typically 0.6 to 1.1 eV too narrow, and can close.", "With spin–orbit coupling a gap in r²SCAN+rVV10 is usually too narrow, so it needn't be nearer the real one than the gap without."], "caution": "Some of these results are doubtful; see the notes after them.", "structure": {"cell": {"a": 4.661, "c": 7.665}, "sites": [["Ag", "2d", "1/3", "2/3", 0.3789], ["Sr", "1a", 0, 0, 0], ["Te", "2d", "1/3", "2/3", 0.7525]], "relaxed_in": "r²SCAN+rVV10", "starting_structure": "a calculated one from the Open Quantum Materials Database", "slab": {"atoms": 40, "thickness_A": 22.2, "surface_cell": {"a": 4.66, "b": 11.13, "gamma": 90.0}}}, "values": {"surface_energy_J_per_m2": 0.41, "ionisation_energy_eV": 4.76, "electron_affinity_eV": 3.38, "ionisation_energy_hse06_eV": 4.99, "electron_affinity_hse06_eV": 3.22, "gap_at_face_eV": 1.38, "tensile_surface_stress_averaged_over_directions_N_per_m": 0.2, "outer_atoms_move_out_from_slab_middle_A": {"Te": 0.16}}, "ground_state": {"method": "r²SCAN+rVV10", "program": "dft", "energy_above_hull_meV_per_atom": 21, "magnetic_order": "none"}, "notes_on_the_results": {"notes": ["Relaxing moves Ag atoms by up to 1.0 Å, so the values are of a face that has rearranged, and may no longer end as it was cut.", "The values leave out spin–orbit coupling, which takes the crystal's gap from 1.38 to 1.17 eV, and can move both band edges.", "The remaining notes are on the crystal's structure and ground state.", "Learned potentials relaxed some other structures of this formula and put them higher, and DFT didn't calculate them, so one may still be lower."]}, "run_times": {"this_property": ["The learned potential PET-OMat, first guess at the structure, which DFT may not use (5 atoms): 6 s on 4 vCPUs (AMD EPYC).", "The learned potential PET-OMat, screening and relaxations of candidate slabs, 3 runs (at most 128 atoms): from 34 s (1 face) to 4.1 min (12 faces) on 16 vCPUs, summing to 5.4 min.", "r²SCAN+rVV10 relaxation in a fixed cell (10 atoms, 16 k-points, cell with vacuum, 6 steps): 19 s on 4 vCPUs (Intel Xeon).", "r²SCAN+rVV10 relaxation in a fixed cell, 5 runs (cell with vacuum): from 6 s (15 atoms, 16 k-points, 2 steps) to 69 s (40 atoms, 8 k-points, 4 steps) on 16 vCPUs, summing to 2.6 min.", "r²SCAN+rVV10 single point, 8 runs: from 7 s (5 atoms, 100 k-points) to 44 s (30 atoms, 6 k-points, cell with vacuum) on 4 vCPUs (Intel Xeon), summing to 2.3 min.", "r²SCAN+rVV10 single point, 4 runs (cell with vacuum): from 17 s (20 atoms, 15 k-points) to 31 s (30 atoms, 10 k-points) on 16 vCPUs (Intel Xeon), summing to 1.7 min.", "r²SCAN+rVV10 single point with band energies, 3 runs (cell with vacuum): from 16 s (15 atoms, 25 k-points, bands at 12 k-points) to 1.8 min (30 atoms, 15 k-points, bands at 29 k-points) on 16 vCPUs (Intel Xeon), summing to 3.3 min.", "r²SCAN+rVV10 single point with band energies, 2 runs (5 atoms, bands at 1 k-point): 6 s (75 k-points) and 8 s (144 k-points) on 4 vCPUs (Intel Xeon).", "HSE06 single point (5 atoms, 144 k-points): 10 s on 16 vCPUs (AMD EPYC).", "HSE06 single point, 3 runs (cell with vacuum): from 13 s (10 atoms, 9 k-points) to 2.1 min (30 atoms, 6 k-points) on 16 vCPUs (Intel Xeon), summing to 3.4 min.", "Together these used 4.7 vCPU-hours.", "These runs were for 3 cuts of its faces together."]}}